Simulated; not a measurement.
{"formula": "KHo(CO3)2", "space_group": "C2/c", "property": "electric field gradients and quadrupole couplings", "method": {"name": "r²SCAN", "program": "our DFT code", "known_error": "In our tests on 74 crystals, 83 quadrupole couplings of various elements lay typically 10% from the measured ones, and within 25% four times in five, though small ones can be far off."}, "notes": ["The gradients are for atoms at rest. Vzz is the tensor's principal value of largest size. A coupling is the size of eQVzz/h, for the isotope's tabulated quadrupole moment Q (Stone, IAEA, INDC(NDS)-0833, 2021). A site's number counts its element's sites in the structure's order.", "Any hyperfine field from the 4f moments of Ho is left out.", "The remaining notes are on the crystal's structure and ground state.", "Ho is calculated as trivalent, with its 4f electrons held in the core, so their moment and levels are left out. Its PAW file is pslibrary's, regenerated with an added f projector that was set by agreement with VASP.", "The gap in r²SCAN is usually too narrow, but the 4f levels that are left out, above all Pr's and Tb's, can really lie inside a wide gap, and make the real one narrower still."], "caution": "Some of these results are doubtful; see the notes after them.", "structure": {"cell": {"a": 8.352, "b": 9.504, "c": 6.882, "beta": 110.04}, "sites": [["K", "4e", 0, 0.1221, 0.25], ["Ho", "4e", 0, 0.5928, 0.25], ["C", "8f", 0.2304, 0.3747, 0.2533], ["O", "8f", 0.0835, 0.3824, 0.1033], ["O", "8f", 0.1742, 0.2315, 0.7264], ["O", "8f", 0.2329, 0.0221, 0.6193]], "relaxed_in": "r²SCAN", "starting_structure": "a calculated one from the Materials Project"}, "values": {"sites": {"K": {"Vzz_1e21_V_per_m2": 0.92, "asymmetry": 0.25, "Vzz_axis": "along b", "isotope": "39K", "quadrupole_coupling_size_MHz": 1.34, "highest_NQR_line_MHz": 0.679}, "Ho": {"Vzz_1e21_V_per_m2": null}, "C": {"Vzz_1e21_V_per_m2": 2.89, "asymmetry": 0.25}, "O1": {"Vzz_1e21_V_per_m2": 12.4, "asymmetry": 0.6, "isotope": "17O", "quadrupole_coupling_size_MHz": 7.65, "highest_NQR_line_MHz": 2.16}, "O2": {"Vzz_1e21_V_per_m2": -12.8, "asymmetry": 0.9, "isotope": "17O", "quadrupole_coupling_size_MHz": 7.93, "highest_NQR_line_MHz": 2.13}, "O3": {"Vzz_1e21_V_per_m2": 11.1, "asymmetry": 0.93, "isotope": "17O", "quadrupole_coupling_size_MHz": 6.9, "highest_NQR_line_MHz": 1.85}}}, "ground_state": {"method": "r²SCAN", "program": "our DFT code", "energy_above_hull_meV_per_atom": 0, "magnetic_order_without_4f_moments": "none"}, "notes_on_the_results": {"notes": ["In 10²¹ V/m², Vzz comes out as +8.14 (asymmetry 0.99) at Ho. That isn't given as a value, since the 4f electrons are frozen as a round shell, which leaves out their own gradient.", "Where the asymmetry is near 1, Vzz's sign and axis say little."]}, "run_times": {"this_property": ["Our DFT code, r²SCAN single point with electric field gradients (20 atoms, 160 k-points): 8 s on 16 vCPUs (AMD EPYC)."]}}